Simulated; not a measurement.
{"series": "Capture at the levels of Mg_Si–v_N in β-Si₃N₄", "what_changes": "the charge", "about": "These values are gathered from the members' own records, and the series may have further members that aren't given here. A pair of members is compared in the methods that have both. The methods disagree on it if two put it in opposite orders, each by more than any stated margin, and it's otherwise too close to tell if one is within that margin. Signs are counted likewise. A percentage is null where the mean size is within the margin. Agreement between methods doesn't show that they're right.", "quantities": [{"quantity": "the level above the valence band, in eV", "methods_and_checks": ["DFT, in supercells of 120 to 224 sites, with the screened hybrid HSE06, r²SCAN with 1/ε∞ of exact exchange (DD-r²SCAN), the middle-range hybrid HISS and plain r²SCAN. Each has its own band edges and its own curves, along the line between the two charges' minima. A small v is a vacancy. HSE06's levels passed their lab check, missing 55 measured ones, mostly in Si, Ge and GaN, by 0.13 eV on average (10% of the gap), while HISS's and r²SCAN's failed it. HSE06's differences within a host missed by 0.14 eV, nearly their own mean size, its only three in oxides were about 0.4 eV too shallow, and no gate oxide or silicon nitride was checked."], "members": [{"member": "(+1/0)", "note": "It lies on site 1 of N's 2 kinds (3 Si at a mean 1.73 Å in the crystal). 0 is never the stable charge. Its own record has further notes.", "HSE06": 1.66, "DD-r²SCAN": 2.17, "r²SCAN": 0.9}, {"member": "(0/-1)", "note": "It lies on site 1 of N's 2 kinds (3 Si at a mean 1.73 Å in the crystal). 0 is never the stable charge. Its own record has further notes.", "HSE06": 0.96, "DD-r²SCAN": 1.63, "r²SCAN": 0.42}, {"member": "(-1/-2)", "note": "It lies on site 1 of N's 2 kinds (3 Si at a mean 1.73 Å in the crystal).", "HSE06": 4.33, "DD-r²SCAN": 4.85, "HISS": 4.89, "r²SCAN": 3.68}, {"member": "(-2/-3)", "note": "It lies on site 2 of N's 2 kinds (3 Si at a mean 1.74 Å in the crystal). Its own record has further notes.", "HSE06": 4.84, "DD-r²SCAN": 5.57, "HISS": 5.49, "r²SCAN": 4.32}], "agreement": {"margin": 0.03, "all methods": {"on_each_member's_sign": {"agree": 4, "disagree": 0}, "on_each_pair's_order": {"agree": 6, "disagree": 0}}, "DD-r²SCAN against HSE06": {"on_each_member's_sign": {"agree": 4, "disagree": 0}, "on_each_pair's_order": {"agree": 6, "disagree": 0}, "mean_difference": 0.607, "mean_absolute_difference_as_percent_of_the_mean_size": 20.6, "mean_absolute_difference_in_changes_between_members_as_percent_of_their_mean_size": 5.7}, "r²SCAN against HSE06": {"on_each_member's_sign": {"agree": 4, "disagree": 0}, "on_each_pair's_order": {"agree": 6, "disagree": 0}, "mean_difference": -0.617, "mean_absolute_difference_as_percent_of_the_mean_size": 20.9, "mean_absolute_difference_in_changes_between_members_as_percent_of_their_mean_size": 5.8}, "HISS against HSE06": {"on_each_member's_sign": {"disagree": 0}, "on_each_pair's_order": {"disagree": 0}, "mean_difference": 0.605, "mean_absolute_difference_as_percent_of_the_mean_size": 13.2, "mean_absolute_difference_in_changes_between_members_as_percent_of_their_mean_size": 17.6}}}, {"quantity": "the mean of the two charges' relaxation energies, in eV", "methods_and_checks": ["DFT, in supercells of 120 to 224 sites, with the screened hybrid HSE06, r²SCAN with 1/ε∞ of exact exchange (DD-r²SCAN), the middle-range hybrid HISS and plain r²SCAN. Each has its own band edges and its own curves, along the line between the two charges' minima. A small v is a vacancy. These missed their lab check: 20 in HSE06, mostly in GaN, were too large by 0.17 eV on average (53% of their mean), as an offset and not a factor, though changes within a host were good to 28%."], "members": [{"member": "(+1/0)", "note": "It lies on site 1 of N's 2 kinds (3 Si at a mean 1.73 Å in the crystal). 0 is never the stable charge. Its own record has further notes.", "HSE06": 1.95, "DD-r²SCAN": 1.98, "r²SCAN": 1.8}, {"member": "(0/-1)", "note": "It lies on site 1 of N's 2 kinds (3 Si at a mean 1.73 Å in the crystal). 0 is never the stable charge. Its own record has further notes. HSE06's, DD-r²SCAN's and r²SCAN's rest on an extended curve.", "HSE06": 1.47, "DD-r²SCAN": 1.59, "r²SCAN": 1.33}, {"member": "(-1/-2)", "note": "It lies on site 1 of N's 2 kinds (3 Si at a mean 1.73 Å in the crystal).", "HSE06": 0.97, "DD-r²SCAN": 1.02, "HISS": 1.06, "r²SCAN": 0.93}, {"member": "(-2/-3)", "note": "It lies on site 2 of N's 2 kinds (3 Si at a mean 1.74 Å in the crystal). Its own record has further notes.", "HSE06": 0.8, "DD-r²SCAN": 0.85, "r²SCAN": 0.78}]}, {"quantity": "the classical barrier to capturing an electron, in eV, where the level is in the gap and the curves give one under 2.5", "methods_and_checks": ["DFT, in supercells of 120 to 224 sites, with the screened hybrid HSE06, r²SCAN with 1/ε∞ of exact exchange (DD-r²SCAN), the middle-range hybrid HISS and plain r²SCAN. Each has its own band edges and its own curves, along the line between the two charges' minima. A small v is a vacancy. These missed their lab check: half of 16 in HSE06 were 0.12 to 2.3 eV where the measured activation energy is under 0.09, so a high one doesn't show that the real capture is slow."], "members": [{"member": "(+1/0)", "note": "It lies on site 1 of N's 2 kinds (3 Si at a mean 1.73 Å in the crystal). 0 is never the stable charge. Its own record has further notes. HSE06's, DD-r²SCAN's and r²SCAN's rest on an extended curve."}, {"member": "(0/-1)", "note": "It lies on site 1 of N's 2 kinds (3 Si at a mean 1.73 Å in the crystal). 0 is never the stable charge. Its own record has further notes. DD-r²SCAN's rests on an extended curve."}, {"member": "(-1/-2)", "note": "It lies on site 1 of N's 2 kinds (3 Si at a mean 1.73 Å in the crystal). DD-r²SCAN's rests on an extended curve.", "HSE06": 0.05, "r²SCAN": 0.04}, {"member": "(-2/-3)", "note": "It lies on site 2 of N's 2 kinds (3 Si at a mean 1.74 Å in the crystal). Its own record has further notes.", "HSE06": 0.0, "DD-r²SCAN": 0.09, "HISS": 0.02, "r²SCAN": 0.0}]}, {"quantity": "the classical barrier to capturing a hole, in eV, where the level is in the gap and the curves give one under 2.5", "methods_and_checks": ["DFT, in supercells of 120 to 224 sites, with the screened hybrid HSE06, r²SCAN with 1/ε∞ of exact exchange (DD-r²SCAN), the middle-range hybrid HISS and plain r²SCAN. Each has its own band edges and its own curves, along the line between the two charges' minima. A small v is a vacancy. These missed their lab check: half of 16 in HSE06 were 0.12 to 2.3 eV where the measured activation energy is under 0.09, so a high one doesn't show that the real capture is slow."], "members": [{"member": "(+1/0)", "note": "It lies on site 1 of N's 2 kinds (3 Si at a mean 1.73 Å in the crystal). 0 is never the stable charge. Its own record has further notes. DD-r²SCAN's rests on an extended curve.", "HSE06": 0.0, "DD-r²SCAN": 0.03}, {"member": "(0/-1)", "note": "It lies on site 1 of N's 2 kinds (3 Si at a mean 1.73 Å in the crystal). 0 is never the stable charge. Its own record has further notes. HSE06's, DD-r²SCAN's and r²SCAN's rest on an extended curve.", "HSE06": 0.03, "DD-r²SCAN": 0.01}, {"member": "(-1/-2)", "note": "It lies on site 1 of N's 2 kinds (3 Si at a mean 1.73 Å in the crystal). HSE06's is over 2.5."}, {"member": "(-2/-3)", "note": "It lies on site 2 of N's 2 kinds (3 Si at a mean 1.74 Å in the crystal). Its own record has further notes. HSE06's is over 2.5."}]}]}